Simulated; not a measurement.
{"formula": "K2TeSe2", "space_group": "Cmc2_1", "property": "effective masses", "method": {"name": "r²SCAN+rVV10 without spin–orbit coupling or phonons, as the bare bands' conductivity masses, averaged over each edge's carriers at 300 K", "program": "The DFT code and BoltzTraP2 26.3.1", "known_error": "In our tests against HSE06 with spin–orbit coupling, r²SCAN's mean masses were 8% off for the electrons of 12 semiconductors and 13% off for the holes of nine, which were mostly too light."}, "notes": ["A carrier's mass is the harmonic mean over directions.", "The distance to the next band is the least at one k-point, among the states within 0.1 eV of the edge.", "Spin–orbit coupling on its heavy atoms can change the masses markedly.", "Coordinates of k are in the reciprocal axes of the conventional cell.", "The remaining notes are on the crystal's structure and ground state.", "Without spin–orbit coupling, a narrow gap in r²SCAN+rVV10 of a compound of Sb, Te, Hg or Tl can be too wide as well as too narrow."], "values": {"electron_mass_mₑ": 0.46, "electron_masses_by_direction_mₑ": {"along a": 0.23, "along c": 0.5, "along b": 14}, "electron_density_of_states_mass_mₑ": 1.3, "effective_density_of_conduction_states_at_300_K_per_cm3": 3.6e+19, "conduction_bottom_at": "near k = (0, 0.31, 0)", "distance_to_the_next_conduction_band_eV": 0.18, "hole_mass_mₑ": 0.7, "hole_masses_by_direction_mₑ": {"along c": 0.53, "along a": 0.57, "along b": 1.6}, "hole_density_of_states_mass_mₑ": 1.1, "effective_density_of_valence_states_at_300_K_per_cm3": 3e+19, "valence_top_at": "near k = (0, 1, 0.22)", "distance_to_the_next_valence_band_eV": 0.41}, "structure": {"cell": {"a": 7.807, "b": 10.419, "c": 7.697}, "sites": [["K", "4a", 0, 0.0802, 0], ["K", "4a", 0, 0.3983, 0.1975], ["Te", "4a", 0, 0.2773, 0.6326], ["Se", "8b", 0.2519, 0.1556, 0.3388]], "relaxed_in": "r²SCAN+rVV10", "starting_structure": "a calculated one, made by putting other elements into a structure from the Materials Project or the Crystallography Open Database and relaxing it with the learned potential PET-OMat"}, "ground_state": {"method": "r²SCAN+rVV10", "program": "dft", "energy_above_hull_meV_per_atom": 0, "magnetic_order": "none"}, "run_times": {"this_property": ["r²SCAN+rVV10 single point with band energies, 6 runs (10 atoms, 72 k-points): from 12 s (bands at 42 k-points) to 43 s (bands at 239 k-points) on 16 vCPUs (Intel Xeon), summing to 3.0 min.", "r²SCAN+rVV10 single point with band energies (10 atoms, 72 k-points, bands at 1 k-point): 10 s on 4 vCPUs (Intel Xeon).", "BoltzTraP2, band interpolation and Boltzmann transport (10 atoms, 4 bands, 753 irreducible k-points): 16 s on 4 vCPUs (Intel Xeon).", "Together these used 50 vCPU-minutes."]}}